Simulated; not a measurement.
{"formula": "Li2O2", "space_group": "P-62m", "property": "piezoelectric response", "method": {"name": "r²SCAN, from the Berry phases and stresses of strained cells, the Born charges and the vibrations at Γ, at 0 K", "program": "dft", "known_error": "In our tests of r²SCAN on three crystals like wurtzite, d₃₃ was 2 to 20% from the measured one, and a soft crystal's coefficients, or those whose electrons' and atoms' parts largely cancel, can be much further off."}, "notes": ["The coefficients are the independent ones of one domain, in Voigt's notation, with x along a and y in the plane of a and b. e is for a held strain, and d for a free crystal.", "The remaining notes are on the crystal's structure and ground state.", "The gap in r²SCAN is typically 20 to 30% too narrow, by our tests."], "caution": "The crystal's structure or ground state is in some doubt; see the notes after the results.", "values": {"largest_longitudinal_e_C_per_m2": 0.22, "largest_longitudinal_d_pC_per_N": 1.7, "largest_shear_d_pC_per_N": 3.3, "size_of_hydrostatic_d_pC_per_N": 0.0, "largest_longitudinal_g_mV_m_per_N": 27.6, "largest_thickness_coupling_k2_percent": 0.4, "largest_shear_thickness_coupling_k2_percent": 1.2, "largest_clamped_film_e31f_C_per_m2": 0.28, "largest_harvesting_figure_GPa": 1.3, "e_C_per_m2": {"e11": -0.22}, "d_pC_per_N": {"d11": -1.7}, "elastic_constants_GPa": {"C11": 181, "C12": 50.2, "C13": 5.9, "C33": 256, "C44": 20.5}}, "structure": {"cell": {"a": 5.306, "c": 3.953}, "sites": [["Li", "3f", 0.311, 0, 0], ["Li", "3g", 0.6449, 0, 0.5], ["O", "2e", 0, 0, 0.3097], ["O", "4h", "1/3", "2/3", 0.1917]], "relaxed_in": "r²SCAN", "starting_structure": "a guess, made by putting other elements into another crystal's structure, and relaxing or resizing it with learned potentials"}, "ground_state": {"method": "r²SCAN", "program": "dft", "energy_above_hull_meV_per_atom": 14, "magnetic_order": "none"}, "notes_on_the_results": {"notes": ["The longitudinal e is largest in size along a, at −0.22 C/m². Of that, +0.01 comes from the electrons with the atoms held, and −0.23 from the atoms' shifts, to which the vibration at 435 cm⁻¹ (80% Li and 20% O, by kinetic energy) gives −0.13.", "A plate's most nearly longitudinal thickness vibration has a coupling k² of up to 0.4%, with the plate's normal along a. Along it, the static permittivity with the cell held is 6.8, and the stiffness against stretching is 181 GPa. A shear thickness vibration's k² is up to 1.2%, with the normal along the lattice's [1 −1 0]. Its motion is along (x, y, z) = (0.50, 0.87, 0.00), with an e of 0.22 C/m² in size and a stiffness at zero field of 65.4 GPa. The static permittivity along that normal is 6.8.", "In a film that its substrate holds in the plane, the transverse coefficient e₃₁,f, which is the charge on its faces for a stretch in the plane, is up to 0.28 C/m² in size, with the film's normal along a. With that normal, e₃₁,f is +0.28 C/m² for a stretch along (x, y, z) = (0.00, 1.00, 0.00), against +0.01 for one across that. Of the +0.28, −0.02 comes from the electrons with the atoms held, and +0.30 from the atoms' shifts, to which the vibration at 435 cm⁻¹ (80% Li and 20% O, by kinetic energy) gives +0.16. The harvesting figure e₃₁,f²/ε is up to 1.3 GPa, with the normal along a, where the film's relative permittivity is 6.8.", "In size, the largest longitudinal d is 1.7 pC/N, along a. The largest voltage coefficient g of a plate with electrodes on its faces, which is d over the free crystal's permittivity, both along its normal, is 27.6 mV m/N, along a. The largest shear coefficient of any cut is 3.3 pC/N in size, with the field along the lattice's [1 −1 0], and the shear in a plane that contains the field. The crystal isn't polar, so an equal pressure on all sides gives no polarisation.", "The remaining notes are on the crystal's structure and ground state.", "The crystal lies 14 meV per atom above another structure of this formula, one from the Materials Project in space group P6_3/mmc."]}, "run_times": {"this_property": ["r²SCAN DFPT Γ-point phonons, permittivity and Born charges with their ground state (12 atoms, 150 k-points, further k-points of its own for the field's response): 25 s on 16 vCPUs (AMD EPYC).", "r²SCAN single point with Berry-phase polarisation, 5 runs (12 atoms, 175 k-points): 16 to 32 s each on 4 vCPUs (AMD EPYC), summing to 1.9 min.", "Together these used 14 vCPU-minutes."]}}